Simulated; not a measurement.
{"formula": "AuGe", "space_group": "Fddd", "property": "Bader charges", "method": {"name": "r²SCAN, with Bader's analysis of the density", "program": "our DFT code", "known_error": "In our tests on over 100 crystals, our DFT code's and VASP's mean charges of an element differed by 0.01 e in the median, and by about 0.3 e at most, in perchlorates, where our DFT code's match a calculation with all the electrons."}, "notes": ["A Bader charge is not an oxidation state: in a salt it's usually smaller, and in an alloy it also counts how the atoms share the space.", "Our own script averages the atoms' charges, and gives any maximum of the density on a bond between two like atoms of a non-metal or metalloid to those atoms.", "Electrons between the atoms, as in an electride, count as an atom's unless the density has a maximum there.", "The values leave out spin–orbit coupling."], "caution": "The crystal's structure or ground state is in some doubt; see the notes after the results.", "values": {"mean_charges_e": {"Au": -0.51, "Ge": 0.51}, "mean_basin_volumes_Å3": {"Au": 21.9, "Ge": 16.1}}, "structure": {"origin_choice": 2, "cell": {"a": 6.91, "b": 8.06, "c": 10.905}, "sites": [["Au", "16e", 0.3376, 0.125, 0.125], ["Ge", "16f", 0.125, 0.4106, 0.125]], "relaxed_in": "r²SCAN", "starting_structure": "a calculated one from the Alexandria database"}, "ground_state": {"method": "r²SCAN", "program": "our DFT code", "energy_above_hull_meV_per_atom": 140, "magnetic_order": "none"}, "notes_on_the_results": {"notes": ["The remaining notes are on the crystal's structure and ground state.", "Another structure of this formula, one built by analogy with a form of AuSn, in space group P6_3/mmc, lies 23 meV per atom below the crystal."]}, "run_times": {"this_property": ["Our DFT code, r²SCAN single point with Bader charges (8 atoms, 588 k-points): 59 s on 4 vCPUs (Intel Xeon)."]}}